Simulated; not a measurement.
{"formula": "Li2TiGeO5", "space_group": "P4/nmm", "property": "the electronic and static permittivities, Born charges and optical vibrations at Γ", "method": {"name": "a repeat of the dielectric response, starting from the crystal as relaxed in r²SCAN", "program": "VASP 6.6.1", "run_in": "r²SCAN", "the_first_calculation_was_run_in": "r²SCAN", "as_run": ["VASP calculated the response to a field from finite fields, and the vibrations at Γ from displacements in r²SCAN, for the crystal as our DFT code relaxed it."], "by_quantity": ["birefringence: r²SCAN, of the electrons alone, at long wavelengths; in size", "refractive index: r²SCAN, of the electrons alone, at long wavelengths"], "the_first_calculation_in_general": "Perturbation theory gives the electronic permittivity and, except in most magnets, the Born charges. Where it can't take the ground state's functional, another stands in. Harmonic vibrations give the ions' part. Against measurements, r²SCAN's electronic permittivity was typically 5% off (HSE06's 2%), at worst 31% high or 66% low, and the top frequency 3%. Across 120 crystals, r²SCAN's static permittivity was typically 4% off below 20, and 21% above. Our DFT code gives the electrons' response and force constants. A repeat uses VASP. Our own scripts take slopes where runs give only forces or Berry phases, impose symmetry and sum rules, find the modes, and apply Gonze and Lee's formulas.", "caveats": ["VASP's response to a field is on a fixed k-mesh, and unlike our DFT code's has no test of its own error."]}, "notes": ["VASP calculated the response to a field from finite fields, and the vibrations at Γ from displacements in r²SCAN, for the crystal as our DFT code relaxed it.", "VASP's response to a field is on a fixed k-mesh, and unlike our DFT code's has no test of its own error. We set its finite fields up to 2.5 times as strong as those from which VASP warns of tunnelling."], "caution": "Some of these results are doubtful; see the notes after them.", "structure": {"origin_choice": 2, "cell": {"a": 6.603, "c": 4.432}, "sites": [["Li", "4d", 0, 0, 0], ["Ti", "2c", 0.25, 0.25, 0.3914], ["Ge", "2b", 0.75, 0.25, 0.5], ["O", "2c", 0.25, 0.25, 0.7756], ["O", "8i", 0.25, 0.5367, 0.2662]], "relaxed_in": "r²SCAN", "starting_structure": "a calculated one from the Materials Project"}, "values": {"electronic_permittivity": 3.49, "static_permittivity": null, "refractive_index": 1.867, "birefringence": 0.081, "lowest_optical_vibration_at_Γ_in_cm⁻¹": -80, "highest_vibration_at_Γ_without_the_longitudinal_shift_in_cm⁻¹": 874, "highest_vibration_at_Γ_with_the_longitudinal_shift_in_cm⁻¹": 937}, "notes_on_the_results": {"notes": ["Electronic permittivity ε∞, with the ions held: 3.59 in the plane of a and b and 3.29 along c, with a mean of 3.49. Well below the gap and above the vibrations, the mean gives a refractive index of 1.867, and the birefringence is 0.081, with the lower index for a field along c.", "Born charges in e, as means over directions: Li +1.13 (principal values +0.96, +1.09 and +1.35), Ti +4.18 (principal values +3.48, +4.54 and +4.54), Ge +3.45 (principal values +2.37, +3.99 and +3.99), O1 −1.74 (principal values −3.03, −1.09 and −1.09), O2 −2.04 (principal values −3.31, −1.44 and −1.37).", "The static permittivity is too unsure to count as a result. A vibration at Γ is imaginary, at 80i cm⁻¹, so in r²SCAN the crystal would distort, unless zero-point motion or heat holds it. The ions' response holds only at a minimum. Moving the atoms along the vibration at 80i cm⁻¹ would lower the space group to Aem2 or Pmn2_1, or further, depending on how its components are combined. From the electrons and the real vibrations alone, the static permittivity would be 10.5 in the plane of a and b and 9.24 along c, with a mean of 10.1.", "Optical vibrations at Γ, without the longitudinal shift, run from 80i to 874 cm⁻¹, and number 51. The lowest one's kinetic energy is 61% Li and 37% O, and the highest one's 88% O and 10% Ge. With the field that a long polar wave brings, the highest frequency in any direction is 937 cm⁻¹, and that vibration's kinetic energy is 76% O and 17% Ti.", "By site, the lowest vibration's kinetic energy is 61% Li and 35% O1.", "VASP gives no static permittivity. The ions' response is given only at a minimum."], "on_the_method": {"caveats": ["The static permittivity is too unsure to count as a result. A vibration at Γ is imaginary, at 80i cm⁻¹, so in r²SCAN the crystal would distort, unless zero-point motion or heat holds it."]}}, "run_times": {"this_calculation": ["VASP, r²SCAN finite-field permittivity and Born charges with their ground state (18 atoms, 45 k-points): 33 min on 16 vCPUs (AMD EPYC).", "VASP, r²SCAN forces in one displaced cell for Γ phonons, 20 runs (18 atoms, 48 k-points): 81 s to 8.0 min each on 16 vCPUs (AMD EPYC), summing to 59 min.", "Together these used 25 vCPU-hours."]}}